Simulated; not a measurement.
{"formula": "NaBeAs", "space_group": "P6_3/mmc", "property": "infrared spectrum", "method": {"name": "r²SCAN, from the harmonic vibrations at Γ and the Born charges", "program": "our DFT code", "known_error": "In our tests of r²SCAN on 200 measured infrared and Raman lines of 41 crystals, half of the frequencies were within 1.6% and nine in ten within 7%, soft ones worst, but no intensity was compared with a measurement."}, "notes": ["By symmetry, the optical modes are 2E2g, seen in Raman spectra alone; 2A2u + 2E1u, seen in infrared spectra alone; and 2B1g + B2u + E2u, seen in neither.", "Only a few kinds of bond are examined in naming a mode's motion, so it may also stretch others.", "The lines are at their harmonic, transverse frequencies. Stability away from Γ wasn't calculated. Intensities are areas, averaged over directions and for a mole of the formula as it's written. A relative one has the largest as 100, and is null where symmetry forbids the line. Brackets give the direction of the field that is absorbed. Only the main shares of the kinetic energy are given.", "The remaining notes are on the crystal's structure and ground state.", "The gap in r²SCAN is typically 20 to 30% too narrow, by our tests."], "structure": {"cell": {"a": 3.814, "c": 8.888}, "sites": [["Na", "2a", 0, 0, 0], ["Be", "2c", "1/3", "2/3", 0.25], ["As", "2d", "1/3", "2/3", 0.75]], "relaxed_in": "r²SCAN", "starting_structure": "a measured one from the Crystallography Open Database"}, "values": {"infrared_active_lines": 4, "strongest_line_cm-1": 582, "its_intensity_km_per_mol": 798, "total_intensity_km_per_mol": 1036, "highest_polar_longitudinal_frequency_cm-1": 621, "lines": [{"frequency_cm-1": 68, "symmetry": "E2g", "relative_intensity": null, "raman_active": true, "kinetic_energy": "As 90%"}, {"frequency_cm-1": 105, "symmetry": "B1g", "relative_intensity": null, "raman_active": false, "kinetic_energy": "As 94%"}, {"frequency_cm-1": 123, "symmetry": "E2u", "relative_intensity": null, "raman_active": false, "kinetic_energy": "Na 100%"}, {"frequency_cm-1": 139, "symmetry": "E1u (⊥ c)", "relative_intensity": 16, "raman_active": false, "kinetic_energy": "Na 78%, As 20%"}, {"frequency_cm-1": 169, "symmetry": "A2u (∥ c)", "relative_intensity": 14, "raman_active": false, "kinetic_energy": "Na 73%, As 26%"}, {"frequency_cm-1": 214, "symmetry": "B2u", "relative_intensity": null, "raman_active": false, "kinetic_energy": "Na 100%"}, {"frequency_cm-1": 314, "symmetry": "A2u (∥ c)", "relative_intensity": 0, "raman_active": false, "kinetic_energy": "Be 91%"}, {"frequency_cm-1": 314, "symmetry": "B1g", "relative_intensity": null, "raman_active": false, "kinetic_energy": "Be 94%"}, {"frequency_cm-1": 582, "symmetry": "E1u (⊥ c)", "relative_intensity": 100, "raman_active": false, "kinetic_energy": "Be 90%", "motion": "stretches Be–As"}, {"frequency_cm-1": 582, "symmetry": "E2g", "relative_intensity": null, "raman_active": true, "kinetic_energy": "Be 90%", "motion": "stretches Be–As"}]}, "ground_state": {"method": "r²SCAN", "program": "our DFT code", "energy_above_hull_meV_per_atom": 0, "magnetic_order": "none"}, "notes_on_the_results": {"notes": ["The Born charges, as means over directions and each element's atoms, are 1.13 for Na, 1.19 for Be and −2.32 for As. A line's dipole needn't follow from the mean Born charges, since their principal values run from 0.12 to 1.73 for Be and from −2.72 to −1.52 for As.", "The remaining notes are on the crystal's structure and ground state.", "An estimate puts this formula's other structure higher. It rests on a stored DFT result in VASP's r²SCAN, shifted by a fit to the scale of our DFT code's r²SCAN. Only the shift depends on a structure that a learned potential relaxed."]}, "run_times": {"this_property": ["Our DFT code, r²SCAN DFPT Γ-point phonons, permittivity and Born charges with their ground state (6 atoms, 147 k-points, further k-points of its own for the field's response): 37 s on 4 vCPUs (AMD EPYC)."]}}